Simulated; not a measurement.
{"formula": "Hf3CuZn8", "space_group": "R3m", "property": "magnetic ground state among collinear orders", "method": {"name": "r²SCAN", "program": "dft", "known_error": "On metals with no moment on V to Ni or in an f shell in our tests, it told rightly whether a magnet has a net moment or is an antiferromagnet in 4 of 7, gave moments to 7 of 18 that have no magnetic order, and made weak magnets' moments several times too large. Its competing phases and elements may have used any of our builds. Put on one zero, their energies agreed within 0.13 meV per atom in nine of ten, but about one magnetic run in fifty ended in another state."}, "notes": ["The moments are spins alone, and a site's is that within a sphere whose radius is about 0.4 of its atom's shortest bond.", "A label such as Hf1 counts that element's sites, in the structure's order.", "The values with spin–orbit coupling rest on a further run, with no atom moved and the spins started along c. All the others leave it out.", "r²SCAN can give a metal moments that are too large, or that the real one lacks, and can choose the wrong order."], "caution": "Some of these results are doubtful; see the notes after them.", "structure": {"cell": {"a": 5.079, "c": 24.938}, "sites": [["Hf", "3a", 0, 0, 0], ["Hf", "3a", 0, 0, 0.1266], ["Hf", "3a", 0, 0, 0.5047], ["Cu", "3a", 0, 0, 0.628], ["Zn", "3a", 0, 0, 0.3144], ["Zn", "3a", 0, 0, 0.8142], ["Zn", "9b", 0.1662, 0.8338, 0.397], ["Zn", "9b", 0.1662, 0.8338, 0.8981]], "relaxed_in": "r²SCAN", "starting_structure": "a calculated one from the Alexandria database"}, "values": {"magnetic_order": "ferromagnetic", "kind_of_order_is_decided_in_this_method": true, "net_moment_μB_per_formula_unit": 1.78, "magnetisation_T": 0.11, "site_moments_μB": {"Hf1": 0.08, "Hf2": 0.49, "Hf3": 0.43}, "spin_polarisation_at_fermi_level_percent": -15, "with_spin_orbit": {"sizes_of_spin_moments_μB": {"Hf": {"from": 0.1, "to": 0.48}}, "net_spin_moment_μB_per_formula_unit": 1.85}, "without_it_on_the_same_k_points": {"sizes_of_spin_moments_μB": {"Hf": {"from": 0.1, "to": 0.49}}, "net_spin_moment_μB_per_formula_unit": 1.9}, "list_of_orders": [{"order": "parallel spins", "energy_meV_per_magnetic_atom": 0}, {"order": "spins opposed in none of the Hf2–Hf3 pairs at 3.14 Å and all at 7.77 Å", "energy_meV_per_magnetic_atom": 6.9}, {"order": "spins opposed in 1/3 of the Hf2–Hf3 pairs at 3.14 Å and 1/3 at 7.77 Å (0.3 μB on Hf)", "energy_meV_per_magnetic_atom": 27}, {"order": "spins opposed in 1/3 of the Hf2–Hf3 pairs at 3.14 Å and half at 7.77 Å (0.3 μB on Hf)", "energy_meV_per_magnetic_atom": 28}]}, "ground_state": {"method": "r²SCAN", "program": "dft", "energy_above_hull_meV_per_atom": 78}, "notes_on_the_results": {"notes": ["By their coarse meshes of k-points, the list's energies can be several meV off.", "The polarisation is averaged over about 0.1 eV, and is negative since it favours the minority spin.", "This is the lowest state found from ten collinear starts. The list's distances and energies, per magnetic atom, are from rougher runs with fewer k-points, on the structure relaxed from parallel spins. With the full k-points, and relaxed only where that promised a gain, the best other state lies 6.8 meV per magnetic atom higher. The list leaves out further states, from +29 up. The atoms that count as magnetic here are 2/3 of the Hf."]}}